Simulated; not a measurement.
{"material": "amorphous Hf₀.₈Mg₀.₂O₁.₈ on monolayer MoS₂", "family": "amorphous insulators on monolayer channels", "design": {"channel": "MoS2", "host": "Hf", "guest": "Mg", "share": 0.2, "nitrogen": 0}, "what": "one periodic stack of amorphous Hf₀.₈Mg₀.₂O₁.₈ and monolayer MoS₂, with two interfaces", "formula": "Hf32Mg8Mo12H8O76S24", "method": "A stack is periodic, with one perfect trigonal prismatic sheet of 12 formula units between the two faces of a film of the insulator. The film was melted and quenched alone by the learned potential PET-MAD, with every mass set to 25 u, and four hydrogens on each face, which extra anions balance (two H₂O in an oxide). Restraints kept it within 21 Å, the anions apart, and each hydrogen on an anion near its face. That potential, with D3's dispersion, laid the sheet on the film and set the stack's height. Then r²SCAN+rVV10 relaxed its atoms for up to about eight steps at Γ, and r²SCAN at one other k-point lined up the sheet and the film's middle by the potentials at their atoms. The insulator's edges are medians over 6 cells of the glass alone, which PET-MAD quenched and r²SCAN relaxed. They are from PBE0 with 1/ε∞ of exact exchange, in one snapshot of PET-MAD's zero-point and 300 K vibrations. The sheet is cut from the 2H crystal, as r²SCAN+rVV10 relaxes that. Its edges are the free sheet's in HSE06, each moved as spin–orbit coupling moves r²SCAN's. The code is our DFT code, but for the crystal, the spin–orbit shifts and the glass's ε∞, which are VASP's.", "check_against_measurements": {"summary": "This method failed its check, against 20 barriers for holes by photoemission on MoS₂ and WS₂ of one or more layers. A change of insulator was 1.31 eV off (root mean square), where 0.5 was allowed and predicting no change gives 1.28. The values were 1.0 eV off, and the worst, one each of TiO₂ and ZnO, 2.5 eV. Three changes of channel on silica were 0.95 eV off, against 0.57. Six conduction edges by internal photoemission were from 0.4 eV too low to 1.4 eV too high. These figures are from before hydrogen was tethered to the anions in the melt. The channel's gap, which the barrier for electrons subtracts, is unchecked, as are the density, the permittivity and the bonds.", "properties": {}}, "caveats": ["The barriers rest on the dipoles of the film's faces, which the potential and the assumed amount of hydrogen set, and the standard errors leave that out. The potential feels no long-range field, and nothing keeps a film unpolarised. So a stack's barriers are for the film's middle, between faces whose own can differ by 2 eV. An insulator that is grown on a sheet may meet it quite differently, and its screening of the sheet's gap isn't included.", "A stack has a gap if r²SCAN gives it over 0.3 eV at its one k-point. The others are averaged in, and the mean is unsound if they are the majority.", "By our own rule, a cell is partly crystallised if its cations' strongest Bragg peak is over half a perfect crystal's. Glassy ones have 0.15 to 0.4 of it, and some lie between.", "The hybrid's gaps of these glasses can miss those of real films by about 2 eV either way. Silica's is 9.9 eV against a measured 8.9 (Afanas'ev and Stesmans, 2000).", "The quick quench leaves defects in some films, such as molecules of water, or silicon with under four anions."], "against_photoemission": "This very pair wasn't compared. In the check's HfO₂ on multilayer MoS₂, the barrier for holes is 0.19 eV above the median of 2 series of measurements (whose values span 0.2 eV). This design may miss by another amount.", "this_stack": {"electron_barrier_ev": 2.684, "hole_barrier_ev": 1.417, "r2scan_gap_at_one_k_point_ev": 2.062}, "mean_of_all_stacks": {"electron_barrier_ev": 2.757, "hole_barrier_ev": 1.343, "percent_with_a_gap": 100.0}, "partly_crystallised": false, "strongest_bragg_peak_of_the_cations": 0.242, "closest_pair_across_without_hydrogen": {"atoms": "S–O", "angstrom": 2.94}, "hydrogens_on_no_anion": 0, "oxygens_with_two_or_more_hydrogens": 1, "quench_ps": 14.7, "structure_from_learned_potential": {"lattice_angstrom": [[11.0, 0.0, 0.0], [-5.5, 9.526, 0.0], [0.0, 0.0, 22.039]], "sites_fractional": [["Mo", 0.1877, 0.6371, 0.0714], ["S", 0.8532, 0.3023, 0.0014], ["S", 0.8549, 0.3058, 0.1427], ["Mo", 0.354, 0.9696, 0.0723], ["S", 0.0204, 0.6366, 0.0009], ["S", 0.0192, 0.6378, 0.1405], ["Mo", 0.187, 0.1374, 0.0721], ["S", 0.854, 0.8074, 0.0013], ["S", 0.8528, 0.803, 0.1424], ["Mo", 0.3522, 0.4683, 0.0702], ["S", 0.0197, 0.1369, 0.0017], ["S", 0.0213, 0.1388, 0.1434], ["Mo", 0.5202, 0.8054, 0.0716], ["S", 0.1864, 0.4695, 0.0011], ["S", 0.1884, 0.4705, 0.1415], ["Mo", 0.5204, 0.3031, 0.0708], ["S", 0.1886, 0.9706, 0.002], ["S", 0.1867, 0.9705, 0.1426], ["Mo", 0.688, 0.637, 0.0704], ["S", 0.3531, 0.3019, 0.0003], ["S", 0.3547, 0.3048, 0.1418], ["Mo", 0.8546, 0.9719, 0.073], ["S", 0.5195, 0.639, 0.0008], ["S", 0.5192, 0.6345, 0.1387], ["Mo", 0.6885, 0.1375, 0.0728], ["S", 0.3537, 0.8045, 0.001], ["S", 0.3531, 0.8035, 0.1428], ["Mo", 0.8528, 0.4691, 0.0711], ["S", 0.5216, 0.1339, 0.0015], ["S", 0.5202, 0.138, 0.1425], ["Mo", 0.0198, 0.8047, 0.0715], ["S", 0.6872, 0.4695, 1.0], ["S", 0.6868, 0.4705, 0.1415], ["Mo", 0.0201, 0.3036, 0.072], ["S", 0.6898, 0.9726, 0.0025], ["S", 0.6869, 0.9704, 0.1435], ["Hf", 0.4706, 0.4604, 0.6992], ["O", 0.3322, 0.7766, 0.693], ["O", 0.3887, 0.0697, 0.381], ["Hf", 0.0293, 0.7205, 0.4648], ["Hf", 0.7521, 0.7686, 0.4348], ["Mg", 0.3141, 0.1666, 0.8214], ["Hf", 0.4396, 0.4344, 0.4934], ["O", 0.5876, 0.4947, 0.3643], ["Mg", 0.4076, 0.9818, 0.694], ["Mg", 0.335, 0.787, 0.7847], ["O", 0.7681, 0.4674, 0.7946], ["Hf", 0.5803, 0.4288, 0.8272], ["O", 0.471, 0.289, 0.4437], ["O", 0.7494, 0.9876, 0.6168], ["O", 0.9383, 0.6343, 0.6203], ["O", 0.0269, 0.9569, 0.6096], ["Hf", 0.1427, 0.0819, 0.6751], ["O", 0.5426, 0.9814, 0.3275], ["Hf", 0.8692, 0.9387, 0.5554], ["O", 0.4723, 0.0905, 0.5176], ["O", 0.2839, 0.6214, 0.3417], ["O", 0.6516, 0.892, 0.7588], ["O", 0.1701, 0.7706, 0.8232], ["O", 0.1808, 0.0354, 0.7571], ["Hf", 0.5607, 0.0734, 0.8526], ["O", 0.9895, 0.1355, 0.5279], ["O", 0.0193, 0.5069, 0.7488], ["Hf", 0.3446, 0.8723, 0.3559], ["O", 0.6415, 0.617, 0.8818], ["Hf", 0.9754, 0.4767, 0.5698], ["O", 0.5366, 0.7057, 0.2697], ["O", 0.2684, 0.9972, 0.6387], ["Hf", 0.1618, 0.306, 0.5675], ["O", 0.6112, 0.7584, 0.3772], ["O", 0.5533, 0.1372, 0.6447], ["O", 0.0778, 0.2217, 0.6485], ["Hf", 0.0654, 0.4515, 0.3458], ["O", 0.2809, 0.2246, 0.5253], ["O", 0.8411, 0.5102, 0.5134], ["O", 0.8348, 0.908, 0.8364], ["O", 0.7529, 0.3643, 0.4115], ["O", 0.6306, 0.5995, 0.4975], ["O", 0.1422, 0.4856, 0.6265], ["O", 0.349, 0.3643, 0.8494], ["O", 0.8699, 0.3788, 0.3122], ["Hf", 0.0274, 0.8119, 0.3194], ["Hf", 0.4369, 0.2794, 0.3511], ["Mg", 0.11, 0.8333, 0.5914], ["O", 0.1344, 0.0313, 0.8658], ["O", 0.449, 0.9976, 0.7805], ["Mg", 0.7454, 0.1715, 0.6342], ["Mg", 0.2342, 0.5978, 0.4681], ["Hf", 0.0031, 0.1104, 0.3521], ["O", 0.9092, 0.9581, 0.4153], ["O", 0.872, 0.6822, 0.3947], ["O", 0.8845, 0.6359, 0.2793], ["O", 0.2052, 0.8259, 0.2881], ["Hf", 0.5323, 0.9276, 0.4971], ["Mg", 0.6493, 0.8886, 0.307], ["O", 0.1486, 0.8635, 0.3989], ["O", 0.2748, 0.4491, 0.7246], ["Hf", 0.7265, 0.1837, 0.3541], ["O", 0.4294, 0.8012, 0.5662], ["Hf", 0.7172, 0.8487, 0.6798], ["O", 0.0818, 0.4032, 0.5144], ["O", 0.6939, 0.8819, 0.4974], ["O", 0.7584, 0.1642, 0.8352], ["O", 0.3811, 0.8105, 0.441], ["O", 0.0144, 0.9738, 0.2952], ["O", 0.1233, 0.6663, 0.5333], ["O", 0.0525, 0.2625, 0.7861], ["O", 0.877, 0.3829, 0.6528], ["O", 0.6028, 0.2818, 0.3127], ["O", 0.8005, 0.2652, 0.5458], ["Hf", 0.7626, 0.4879, 0.3387], ["O", 0.948, 0.7111, 0.7509], ["Hf", 0.7449, 0.587, 0.5712], ["O", 0.7646, 0.7581, 0.613], ["O", 0.8118, 0.0729, 0.3162], ["O", 0.9242, 0.7179, 0.8722], ["Hf", 0.8537, 0.0853, 0.7884], ["Hf", 0.5994, 0.7615, 0.8324], ["O", 0.0719, 0.5808, 0.4148], ["Hf", 0.0336, 0.3517, 0.7026], ["Hf", 0.4397, 0.5758, 0.3449], ["O", 0.508, 0.2279, 0.8634], ["O", 0.2067, 0.1638, 0.3908], ["Hf", 0.9984, 0.8871, 0.8005], ["Hf", 0.8482, 0.5297, 0.7035], ["O", 0.9497, 0.2622, 0.3956], ["Hf", 0.4274, 0.1736, 0.5959], ["O", 0.3657, 0.3862, 0.3032], ["O", 0.8872, 0.7738, 0.512], ["O", 0.6677, 0.5001, 0.6618], ["O", 0.3835, 0.65, 0.8201], ["Hf", 0.2705, 0.0743, 0.4527], ["Mg", 0.9036, 0.2214, 0.48], ["Hf", 0.2434, 0.4433, 0.8158], ["O", 0.0928, 0.5619, 0.2595], ["O", 0.5523, 0.892, 0.8769], ["O", 0.8423, 0.1715, 0.7111], ["Hf", 0.349, 0.6594, 0.6306], ["O", 0.3559, 0.5071, 0.4345], ["O", 0.5194, 0.6664, 0.6654], ["O", 0.1131, 0.3083, 0.306], ["O", 0.5761, 0.368, 0.555], ["O", 0.4639, 0.3173, 0.7565], ["O", 0.1619, 0.914, 0.5086], ["O", 0.092, 0.4858, 0.8662], ["O", 0.9215, 0.9579, 0.7245], ["Hf", 0.663, 0.2883, 0.4893], ["O", 0.6765, 0.1142, 0.4457], ["Hf", 0.0013, 0.5983, 0.8251], ["O", 0.3557, 0.4874, 0.5651], ["O", 0.3372, 0.2661, 0.6478], ["O", 0.5799, 0.5888, 0.7706], ["H", 0.1544, 0.666, 0.2641], ["H", 0.503, 0.6767, 0.229], ["H", 0.2143, 0.3362, 0.2964], ["H", 0.0018, 0.5495, 0.248], ["H", 0.742, 0.6612, 0.891], ["H", 0.9755, 0.7608, 0.9089], ["H", 0.1186, 0.5056, 0.9086], ["H", 0.1079, 0.0364, 0.9067]]}, "structure_after_r2scan": {"lattice_angstrom": [[11.0, 0.0, 0.0], [-5.5, 9.526, 0.0], [0.0, 0.0, 22.039]], "sites_fractional": [["Mo", 0.1462, 0.5636, 0.0706], ["S", 0.813, 0.2299, 0.9994], ["S", 0.812, 0.2309, 0.1417], ["Mo", 0.313, 0.8967, 0.0703], ["S", 0.9789, 0.5649, 0.9996], ["S", 0.9772, 0.5617, 0.1402], ["Mo", 0.1466, 0.064, 0.0717], ["S", 0.8123, 0.7321, 0.0027], ["S", 0.8129, 0.7302, 0.1437], ["Mo", 0.312, 0.3961, 0.0716], ["S", 0.9788, 0.063, 0.0012], ["S", 0.9814, 0.0663, 0.1431], ["Mo", 0.4797, 0.7303, 0.0718], ["S", 0.1467, 0.396, 0.0003], ["S", 0.1454, 0.3976, 0.1423], ["Mo", 0.4795, 0.2307, 0.0702], ["S", 0.1451, 0.8968, 0.0006], ["S", 0.1472, 0.8971, 0.1423], ["Mo", 0.6459, 0.564, 0.072], ["S", 0.312, 0.2305, 0.0001], ["S", 0.314, 0.2301, 0.1424], ["Mo", 0.8137, 0.8979, 0.0732], ["S", 0.4785, 0.5631, 0.0011], ["S", 0.4782, 0.5617, 0.1423], ["Mo", 0.6466, 0.0638, 0.0705], ["S", 0.3143, 0.73, 0.9997], ["S", 0.3117, 0.7305, 0.1417], ["Mo", 0.8113, 0.3963, 0.07], ["S", 0.4805, 0.0639, 0.9987], ["S", 0.4793, 0.0638, 0.141], ["Mo", 0.9791, 0.7309, 0.0718], ["S", 0.6457, 0.3995, 0.9996], ["S", 0.6458, 0.3958, 0.1418], ["Mo", 0.9793, 0.2308, 0.0712], ["S", 0.6485, 0.8956, 0.0016], ["S", 0.6465, 0.8996, 0.1427], ["Hf", 0.4807, 0.4818, 0.6995], ["O", 0.3393, 0.7972, 0.6925], ["O", 0.4046, 0.0887, 0.382], ["Hf", 0.0424, 0.7409, 0.4658], ["Hf", 0.7654, 0.789, 0.4344], ["Mg", 0.3235, 0.1867, 0.823], ["Hf", 0.4521, 0.4554, 0.4928], ["O", 0.601, 0.5124, 0.3623], ["Mg", 0.4192, 0.0038, 0.6935], ["Mg", 0.338, 0.8053, 0.7843], ["O", 0.7781, 0.4893, 0.7959], ["Hf", 0.5895, 0.4496, 0.8282], ["O", 0.4864, 0.3116, 0.4431], ["O", 0.7626, 0.01, 0.616], ["O", 0.9482, 0.6543, 0.6207], ["O", 0.0378, 0.978, 0.6095], ["Hf", 0.1513, 0.1022, 0.6755], ["O", 0.5558, 0.999, 0.3277], ["Hf", 0.8816, 0.9598, 0.5543], ["O", 0.4808, 0.1126, 0.5171], ["O", 0.3008, 0.6457, 0.3415], ["O", 0.6635, 0.9131, 0.7579], ["O", 0.1721, 0.7928, 0.8218], ["O", 0.1911, 0.0579, 0.7578], ["Hf", 0.5686, 0.0919, 0.8524], ["O", 0.0029, 0.1581, 0.529], ["O", 0.0282, 0.5284, 0.749], ["Hf", 0.3585, 0.8896, 0.3563], ["O", 0.6505, 0.6388, 0.8834], ["Hf", 0.9878, 0.4969, 0.5706], ["O", 0.5392, 0.7259, 0.2651], ["O", 0.28, 0.0219, 0.6396], ["Hf", 0.1755, 0.3265, 0.5685], ["O", 0.6316, 0.7747, 0.3721], ["O", 0.5649, 0.1598, 0.644], ["O", 0.0884, 0.2435, 0.6494], ["Hf", 0.0795, 0.4712, 0.3463], ["O", 0.2946, 0.246, 0.5252], ["O", 0.8538, 0.5314, 0.5135], ["O", 0.8466, 0.9291, 0.8362], ["O", 0.7694, 0.387, 0.4119], ["O", 0.643, 0.6203, 0.4961], ["O", 0.1539, 0.5073, 0.6278], ["O", 0.3591, 0.3855, 0.8518], ["O", 0.8845, 0.3978, 0.3123], ["Hf", 0.0426, 0.8327, 0.3207], ["Hf", 0.4507, 0.2973, 0.3505], ["Mg", 0.1234, 0.8553, 0.5922], ["O", 0.1459, 0.0473, 0.8681], ["O", 0.4561, 0.0164, 0.7808], ["Mg", 0.7569, 0.1928, 0.6337], ["Mg", 0.2484, 0.6174, 0.4687], ["Hf", 0.0174, 0.1309, 0.3538], ["O", 0.9243, 0.9805, 0.4179], ["O", 0.8864, 0.7032, 0.3948], ["O", 0.9039, 0.6556, 0.2798], ["O", 0.2206, 0.8474, 0.2885], ["Hf", 0.5454, 0.9507, 0.4979], ["Mg", 0.6628, 0.9076, 0.3046], ["O", 0.164, 0.8817, 0.3994], ["O", 0.2844, 0.4674, 0.7262], ["Hf", 0.7387, 0.2023, 0.3542], ["O", 0.4456, 0.8301, 0.5685], ["Hf", 0.7305, 0.8714, 0.6788], ["O", 0.0953, 0.4252, 0.5151], ["O", 0.7044, 0.9015, 0.496], ["O", 0.7659, 0.1835, 0.8346], ["O", 0.3963, 0.8305, 0.4424], ["O", 0.025, 0.9918, 0.2966], ["O", 0.1362, 0.6879, 0.5348], ["O", 0.0615, 0.2856, 0.7883], ["O", 0.8881, 0.403, 0.6531], ["O", 0.6179, 0.2985, 0.3133], ["O", 0.8126, 0.2867, 0.5459], ["Hf", 0.7776, 0.5075, 0.339], ["O", 0.9537, 0.7308, 0.7502], ["Hf", 0.7568, 0.6083, 0.5707], ["O", 0.775, 0.7792, 0.6122], ["O", 0.8257, 0.0926, 0.3165], ["O", 0.9321, 0.7365, 0.8733], ["Hf", 0.8641, 0.1067, 0.7885], ["Hf", 0.609, 0.7821, 0.8312], ["O", 0.0863, 0.6003, 0.4152], ["Hf", 0.0448, 0.3731, 0.7036], ["Hf", 0.4536, 0.5943, 0.3427], ["O", 0.5183, 0.2479, 0.865], ["O", 0.2225, 0.1835, 0.3906], ["Hf", 0.0099, 0.9063, 0.8002], ["Hf", 0.8575, 0.5498, 0.7029], ["O", 0.9643, 0.2822, 0.3965], ["Hf", 0.4386, 0.1971, 0.5957], ["O", 0.3804, 0.4047, 0.3013], ["O", 0.8991, 0.7938, 0.512], ["O", 0.677, 0.5208, 0.662], ["O", 0.3929, 0.6716, 0.8193], ["Hf", 0.2869, 0.0943, 0.4534], ["Mg", 0.9181, 0.2449, 0.481], ["Hf", 0.2548, 0.4642, 0.817], ["O", 0.1085, 0.5837, 0.2602], ["O", 0.5604, 0.9112, 0.8771], ["O", 0.8534, 0.1919, 0.7113], ["Hf", 0.3603, 0.6826, 0.6302], ["O", 0.3703, 0.5263, 0.432], ["O", 0.5287, 0.6876, 0.6657], ["O", 0.1293, 0.3292, 0.3076], ["O", 0.5878, 0.3911, 0.5549], ["O", 0.4738, 0.3388, 0.7574], ["O", 0.1733, 0.9347, 0.5091], ["O", 0.1112, 0.5166, 0.8673], ["O", 0.9334, 0.9793, 0.724], ["Hf", 0.6759, 0.3115, 0.4888], ["O", 0.688, 0.1364, 0.446], ["Hf", 0.0064, 0.6157, 0.8252], ["O", 0.3669, 0.512, 0.5629], ["O", 0.3467, 0.2909, 0.6467], ["O", 0.5882, 0.6091, 0.7717], ["H", 0.1725, 0.6874, 0.2652], ["H", 0.4787, 0.7074, 0.2307], ["H", 0.2298, 0.3552, 0.297], ["H", 0.0179, 0.5756, 0.2506], ["H", 0.7525, 0.6831, 0.8898], ["H", 0.9919, 0.787, 0.9073], ["H", 0.1564, 0.564, 0.9047], ["H", 0.1112, 0.0596, 0.9063]]}, "definitions": "The barrier for holes is the channel's valence edge less the insulator's, and that for electrons is the insulator's conduction edge less the channel's. By our own rule, the glass's valence edge passes over one filled level for every 20 anions, which in oxides usually puts it 0.2 to 0.7 eV under the highest, and with nitrogen can put it further. Its conduction edge passes over up to as many empty levels that are spread over fewer than ten atoms.", "run_times": ["r²SCAN and HSE06 on the channel in our DFT code, 2 runs (3 to 12 atoms): 8 to 30 s each on 16 vCPUs (AMD EPYC, Intel Xeon).", "melt, quench and vibrations of the glass with PET-MAD, 6 runs (98 atoms): 1,162 to 2,651 s each on 4 vCPUs (AMD EPYC, Intel Xeon).", "r²SCAN relaxation of the glass in our DFT code, 6 runs (98 atoms): 187 to 298 s each on 16 vCPUs (AMD EPYC).", "levels of the glass in our DFT code, once with HSE06 and twice with dielectric-dependent PBE0, 6 runs (98 atoms): 358 to 426 s each on 16 vCPUs (AMD EPYC).", "melt and quench of the film with PET-MAD, 16 runs (124 atoms): 1,850 to 2,844 s each on 4 vCPUs (AMD EPYC).", "relaxation of the sheet on the film with PET-MAD and D3, 16 runs (160 atoms): 450 to 684 s each on 4 vCPUs (AMD EPYC).", "r²SCAN+rVV10 relaxation of the stack in our DFT code, 16 runs (160 atoms): 81 to 270 s each on 16 vCPUs (AMD EPYC, Intel Xeon)."]}